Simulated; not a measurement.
{"formula": "NaHgPaCl6", "space_group": "P-31c", "property": "orbital make-up of the electronic states", "method": {"name": "r²SCAN+rVV10, with Löwdin's projections of the states", "program": "our DFT code", "known_error": "In our tests on 61 crystals, our DFT code and VASP agreed within 0.05 eV on a centre and 1 point on a share nine times in ten, but another choice of orbitals often changes a share by 10 to 60% of itself, and typically moves a centre by 0.1 eV, or by 0.3 for an early metal's d and 0.7 for a metal's p."}, "notes": ["Our DFT code projects the states on free atoms' orbitals, made orthogonal by Löwdin's method, and our own script averages over energy, so counts and shares are approximate.", "A shell's centre is the mean energy of the middle 80% of its filled states, over all its element's atoms, and its marks are the means around their 10% and 90% points. Its count includes its share of the bonds, so a formally empty shell has one too.", "In reality the 5f states of Pa are much changed by spin–orbit coupling and by correlation, which are left out, so their figures are only a rough guide.", "The shares of the highest filled and the lowest empty state are means over any states that are degenerate with them. Those within 0.3 eV can differ, since a flatter band nearby can outweigh that state.", "The d shell of Pa is wide enough to take in part of the neighbours' states, so its weight in the filled states can be too high.", "These states are calculated without spin–orbit coupling, which would split Hg 5d.", "The remaining notes are on the crystal's structure and ground state.", "Few compounds of Pa have been made, so a missing competing phase is likelier than usual.", "Where empty 5f levels set the gap, that in r²SCAN+rVV10 can be far narrower than a hybrid functional's, and we haven't tested it against measurement.", "With spin–orbit coupling a gap in r²SCAN+rVV10 is usually too narrow, so it needn't be nearer the real one than the gap without."], "caution": "Some of these results are doubtful; see the notes after them.", "values": {"filled_shells": {"Hg 5d": {"electrons_per_atom": 10.0, "centre_eV": -3.7, "lower_mark_eV": -3.9, "upper_mark_eV": -3.5}, "Pa 6d": {"electrons_per_atom": 2.5, "centre_eV": null, "lower_mark_eV": null, "upper_mark_eV": -3.4}, "Pa 5f": {"electrons_per_atom": 1.6, "centre_eV": -2.76, "lower_mark_eV": -3.2, "upper_mark_eV": -2.0}, "Cl 3p": {"electrons_per_atom": 5.3, "centre_eV": -2.99, "lower_mark_eV": -4.2, "upper_mark_eV": -2.1}}, "shares_within_0.3_eV_of_the_valence_band_top_percent": {"Cl 3p": 7, "Pa 5f": 4, "Pa 6d": 1, "the rest": 88}, "shares_within_0.3_eV_of_the_conduction_band_bottom_percent": {"Pa 5f": 97, "Cl 3p": 2, "the rest": 1}, "shares_of_the_highest_filled_state_percent": {"Pa 5f": 9, "Cl 3p": 8, "the rest": 82}, "shares_of_the_lowest_empty_state_percent": {"Pa 5f": 100}}, "structure": {"cell": {"a": 6.863, "c": 16.113}, "sites": [["Na", "2c", "1/3", "2/3", 0.25], ["Hg", "2b", 0, 0, 0], ["Pa", "2d", "2/3", "1/3", 0.25], ["Cl", "12i", 0.0238, 0.3662, 0.6588]], "relaxed_in": "r²SCAN+rVV10", "starting_structure": "a calculated one from the Alexandria database"}, "ground_state": {"method": "r²SCAN+rVV10", "program": "our DFT code", "energy_above_hull_meV_per_atom": 90, "magnetic_order": "none"}, "notes_on_the_results": {"notes": ["Part of Pa 6d lies far down, among the s bands, which pull its lower mark down to −15.3 eV, and can pull its centre too, which comes out at −6.08 eV, so neither is given as a value.", "Energies are from the valence-band top, and states are counted down to −12 eV, or −17 for Hg 5d, Pa 6d and Cl 3p. A shell may have gaps between its marks, so its centre is a mean and needn't be a level. Weight in a distant band can pull a mark far out, and the centre too.", "The rest of the states lies in shells that aren't named, such as most elements' outer s, or in no orbital, as between the atoms. At the valence-band top it is so large that the named shells are a poor description. Most metals' empty p shells aren't projected on, so their neighbours' counts and shares take in part of that weight.", "The remaining notes are on the crystal's structure and ground state.", "The crystal's strongest bonds, judged by their lengths, formed layers before its relaxation, and now form a three-dimensional network."]}, "run_times": {"this_property": ["Our DFT code, r²SCAN+rVV10 single point with density of states (18 atoms, 75 k-points, 400-point k-mesh for the density of states): 71 s on 16 vCPUs (Intel Xeon)."]}}